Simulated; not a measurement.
{"formula": "MgAl2Se2S2", "space_group": "R-3m", "property": "electric field gradients and quadrupole couplings", "method": {"name": "r²SCAN+rVV10", "program": "dft", "known_error": "In our tests on 74 crystals, 83 quadrupole couplings of various elements lay typically 10% from the measured ones, and within 25% four times in five, though small ones can be far off."}, "notes": ["The gradients are for atoms at rest. Vzz is the tensor's principal value of largest size. A coupling is the size of eQVzz/h, for the isotope's tabulated quadrupole moment Q (Stone, IAEA, INDC(NDS)-0833, 2021).", "The remaining notes are on the crystal's structure and ground state.", "The gap in r²SCAN+rVV10 is typically 20 to 30% too narrow, by our tests."], "values": {"sites": {"Mg": {"Vzz_1e21_V_per_m2": 0.073, "asymmetry": 0.0, "isotope": "25Mg", "quadrupole_coupling_size_MHz": 0.35, "highest_NQR_line_MHz": 0.105}, "Al": {"Vzz_1e21_V_per_m2": -2.83, "asymmetry": 0.0, "Vzz_axis": "along c (towards a neighbouring S)", "isotope": "27Al", "quadrupole_coupling_size_MHz": 10.0, "highest_NQR_line_MHz": 3.01}, "Se": {"Vzz_1e21_V_per_m2": -12.5, "asymmetry": 0.0}, "S": {"Vzz_1e21_V_per_m2": 7.18, "asymmetry": 0.0, "isotope": "33S", "quadrupole_coupling_size_MHz": 12.0, "highest_NQR_line_MHz": 6.02}}}, "structure": {"cell": {"a": 3.799, "c": 37.658}, "sites": [["Mg", "3a", 0, 0, 0], ["Al", "6c", 0, 0, 0.2403], ["Se", "6c", 0, 0, 0.1218], ["S", "6c", 0, 0, 0.2977]], "relaxed_in": "r²SCAN+rVV10", "starting_structure": "a calculated one, made by putting other elements into a structure from the Materials Project or the Crystallography Open Database and relaxing it with the learned potential PET-OMat"}, "ground_state": {"method": "r²SCAN+rVV10", "program": "dft", "energy_above_hull_meV_per_atom": 2, "magnetic_order": "none"}, "notes_on_the_results": {"notes": ["By Löwdin's projections, Al's p orbital along the axis of Vzz holds 0.57 electrons, and the two across it 0.53 each on average. These counts move charge from anions to cations, so they compare only between sites with like neighbours, and to about 0.03 electron. In our tests an imbalance of under 0.2 electron followed the gradient poorly."]}, "run_times": {"this_property": ["r²SCAN+rVV10 single point with electric field gradients (7 atoms, 256 k-points): 7 s on 4 vCPUs (AMD EPYC).", "r²SCAN+rVV10 single point (7 atoms, 256 k-points): 8 s on 4 vCPUs (AMD EPYC).", "Together these used 60 vCPU-seconds."]}}